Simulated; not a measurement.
{"formula": "FrZnAmSe3", "space_group": "Cmcm", "property": "band gap", "method": {"name": "HSE06, without phonons or spin–orbit coupling", "program": "our DFT code", "known_error": "We have no test on such magnets, and in our tests on four magnetic dioxides of actinides HSE06 missed the measured gap by 0.3 eV on average."}, "notes": ["The least direct gap is taken within one spin.", "With americium this gap may depend on the code: in our one test, of its diiodide, VASP's was 0.4 eV narrower than our DFT code's.", "HSE06's band edges were sought on its k-mesh, at points where the ground state's bands lie at or near their edges, and where its own levels pointed to a narrower gap. So a place that symmetry doesn't fix is usually taken from those bands, and is only rough.", "HSE06 with spin–orbit coupling isn't set up here for magnets.", "Spin–orbit coupling, which is left out, splits a partly filled f shell, and may change this gap markedly.", "Coordinates of k are in the reciprocal axes of the conventional cell.", "The remaining notes are on the crystal's structure and ground state.", "Nearly all the compounds of Am and Fr from which the hull is built are copies of like elements' compounds, so a missing competing phase is likelier than usual.", "A partly filled 5f shell has several states in r²SCAN, and a calculation can end in one that is up to 0.1 eV per atom above the lowest, with another gap and another ranking of the magnetic orders. In our tests, r²SCAN's volumes for metals with moments on americium ran from 4 to 15% too large. In our tests against measurement, r²SCAN bound trivalent americium too weakly, by about 0.8 eV for each Am atom, and tetravalent by 0.4. So it can make americium divalent where it really isn't.", "The ground state's moments on americium are the spins alone, without the orbital moments that spin–orbit coupling brings. In trivalent americium, the usual kind, the orbital moment cancels the spin, so americium may really have no moment.", "DFT can miss strong correlation in the 5f bands of americium, so the real states at the Fermi level may be quite different.", "r²SCAN+rVV10 can give a metal moments that are too large, or that the real one lacks, and can choose the wrong order."], "caution": "The crystal's structure or ground state is in some doubt; see the notes after the results.", "values": {"band_gap_eV": 1.08, "gap_type": "indirect", "valence_top_at": "Γ", "conduction_bottom_at": "near k = (0.44, 0, 0)", "least_direct_gap_eV": 1.54, "least_direct_gap_at": "Γ", "band_gap_with_spin_orbit_eV": null}, "structure": {"cell": {"a": 4.216, "b": 15.952, "c": 11.212}, "sites": [["Fr", "4c", 0, 0.2606, 0.25], ["Zn", "4c", 0, 0.5396, 0.25], ["Am", "4a", 0, 0, 0], ["Se", "4c", 0, 0.9484, 0.25], ["Se", "8f", 0, 0.3824, 0.5633]], "relaxed_in": "r²SCAN+rVV10", "starting_structure": "a guess, made by putting other elements into another crystal's structure, with its cell estimated from like compounds, by learned potentials and a fit to DFT's volumes"}, "ground_state": {"method": "r²SCAN+rVV10", "program": "our DFT code", "energy_above_hull_meV_per_atom": 0, "band_gap_eV": 0.0, "band_gap_with_spin_orbit_eV": 0.0, "magnetic_order": "ferromagnetic", "kind_of_order_is_decided_in_this_method": false}, "notes_on_the_results": {"notes": ["Both edges belong to the majority spin.", "The structure was relaxed as a metal's, since r²SCAN+rVV10 leaves it no gap.", "The remaining notes are on the crystal's structure and ground state.", "The magnetic order is undecided, since the lowest states are too close to rank with confidence.", "Spin–orbit coupling takes the ground state's density of states at the Fermi level from 0.38 to 0.47 per eV per atom."]}, "run_times": {"this_property": ["Our DFT code, HSE06 single point with band energies, 2 runs (12 atoms, 12 k-points, bands at 8 k-points, spin-polarised): 3.6 to 8.8 min each on 32 vCPUs.", "Our DFT code, PBEsol+U single point, 2 runs (12 atoms, 10 k-points, spin-polarised): 41 to 92 s each on 4 vCPUs (Intel Xeon).", "Our DFT code, PBEsol+U search for the lowest filling of the orbitals (12 atoms, 10 k-points, spin-polarised, light settings): 9.4 min on 4 vCPUs (Intel Xeon).", "Together these used 7.4 vCPU-hours."]}}